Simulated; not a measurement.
{"formula": "Ag2NpI6", "space_group": "R3", "property": "band gap", "method": {"name": "HSE06, without phonons or spin–orbit coupling", "program": "dft", "known_error": "We have no test on such magnets, and in our tests on four magnetic dioxides of actinides HSE06 missed the measured gap by 0.3 eV on average."}, "notes": ["Whether the gap is direct is judged in the zone of the magnetic cell, which is twice as large as the crystal's primitive cell and folds its bands.", "Spin–orbit coupling, which is left out, splits a partly filled f shell, and may change this gap markedly.", "The remaining notes are on the crystal's structure and ground state.", "A partly filled 5f shell has several states in r²SCAN, and a calculation can end in one that is up to 0.1 eV per atom above the lowest, with another gap and another ranking of the magnetic orders.", "The ground state's moments on neptunium are the spins alone, without the orbital moments that spin–orbit coupling brings. The real moments on neptunium, and their order, may be quite different, or they may vanish.", "r²SCAN puts the filled 5f levels of neptunium too high and the empty ones too low, so the real gap may be much wider than r²SCAN's, as it was by 1.5 to 2 eV in our tests of three dioxides.", "r²SCAN+rVV10 can choose the wrong magnetic order, or give one to a crystal that really has none."], "caution": "The crystal's structure or ground state is in some doubt; see the notes after the results.", "structure": {"cell": {"a": 7.332, "c": 20.896}, "sites": [["Ag", "3a", 0, 0, 0], ["Ag", "3a", 0, 0, 0.1617], ["Np", "3a", 0, 0, 0.3314], ["I", "9b", -0.0062, 0.6527, 0.0821], ["I", "9b", -0.0009, 0.3367, 0.9139]], "relaxed_in": "r²SCAN+rVV10", "starting_structure": "a calculated one from the Open Quantum Materials Database"}, "values": {"band_gap_eV": 1.58, "gap_type": "indirect", "least_direct_gap_eV": 1.64, "band_gap_with_spin_orbit_eV": null}, "ground_state": {"method": "r²SCAN+rVV10", "program": "dft", "energy_above_hull_meV_per_atom": 9, "band_gap_eV": 0.81, "band_gap_with_spin_orbit_eV": 0.81, "magnetic_order": "antiferromagnetic", "kind_of_order_is_decided_in_this_method": false}, "notes_on_the_results": {"notes": ["HSE06 with spin–orbit coupling isn't set up here for magnets. The change that the coupling makes in r²SCAN+rVV10 would leave a gap of 1.58 eV, but what it does to this partly filled shell there needn't hold in HSE06.", "The remaining notes are on the crystal's structure and ground state.", "The crystal's relaxation moved far from the starting structure.", "The crystal's strongest bonds, judged by their lengths, formed layers before its relaxation, and now form a three-dimensional network.", "The magnetic order is undecided, since the lowest states are too close to rank with confidence.", "The gap depends on the order: in r²SCAN+rVV10 and on the same k-points, another state, with a net moment of 3.0 μB per formula unit, has a gap that is 0.07 eV narrower.", "The ground state's band edges weren't searched for again with spin–orbit coupling, so its gap with that may be too wide."]}, "run_times": {"this_property": ["HSE06 single point with band energies, 2 runs (18 atoms, 18 k-points, bands at 11 k-points, spin-polarised): 25 to 41 min each on 32 vCPUs (Intel Xeon).", "PBEsol+U single point, 2 runs (18 atoms, 4 k-points, spin-polarised): 3.6 to 19 min each on 4 vCPUs (Intel Xeon).", "PBEsol+U search for the lowest filling of the orbitals (18 atoms, 4 k-points, spin-polarised, light settings): 16 min on 4 vCPUs (Intel Xeon).", "Together these used 37 vCPU-hours."]}}